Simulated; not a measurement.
{"formula": "Pt2ZnSi2", "space_group": "C2/m", "property": "relaxed structure and formation energy", "method": {"name": "r²SCAN", "program": "our DFT code", "known_error": "On alloys and other crystals with few anions or none in our tests, it missed measured formation enthalpies by 0.05 eV per atom and volumes by 1.5% on average. Its competing phases and elements may have used any of our builds. Put on one zero, their energies agreed within 0.13 meV per atom in nine of ten, but about one magnetic run in fifty ended in another state."}, "notes": ["A learned potential took the relaxation's first steps, and DFT finished it. No distortion of lower symmetry was looked for, except any that an order of spins or orbitals brings, so the crystal may be unstable against one.", "The values with spin–orbit coupling rest on a further run, with no atom moved. All the others leave it out. In our tests on six compounds, our DFT code and VASP differed by 0.01 eV per atom on average in the coupling's effect on the formation energy.", "The hull is built from a list of measured and predicted phases of these elements, in the same method. Most of those were relaxed by a learned potential and then loosely by DFT, which in a few left the potential's cell as it was.", "In our tests the cohesive energies of 22 transition metals missed by 0.4 eV per atom on average, and a compound carries its elements' errors in proportion.", "The states at the Fermi level are averaged over about 0.1 eV.", "The formation energy is relative to fcc Pt, hcp Zn and diamond Si.", "Our list of phases has no other structure of this formula, so none was compared."], "structure": {"cell": {"a": 5.482, "b": 6.839, "c": 4.506, "beta": 108.14}, "sites": [["Pt", "4g", 0, 0.205, 0], ["Zn", "2c", 0, 0, 0.5], ["Si", "4i", 0.386, 0, 0.2263]], "relaxed_in": "r²SCAN", "before_relaxation": {"source": "a calculated one from the Alexandria database", "space_group": "C2/m", "cell": {"a": 5.54, "b": 6.887, "c": 4.566, "beta": 109.24}, "sites": [["Pt", "4g", 0, 0.205, 0], ["Zn", "2c", 0, 0, 0.5], ["Si", "4i", 0.3884, 0, 0.2256]]}}, "values": {"formation_energy_eV_per_atom": -0.54, "energy_above_hull_meV_per_atom": 51, "cohesive_energy_eV_per_atom": 4.97, "band_gap_eV": 0.0, "states_at_fermi_level_per_eV_per_atom": 0.27, "unenhanced_sommerfeld_coefficient_mJ_per_K2_per_mol_of_atoms": 0.63, "density_g_per_cm3": 10.59, "volume_Å3_per_atom": 16.05, "magnetic_order": "none", "formation_energy_with_spin_orbit_eV_per_atom": -0.522, "band_gap_with_spin_orbit_eV": 0.0, "states_at_fermi_level_with_spin_orbit_per_eV_per_atom": 0.27, "dimensions_of_bonding": 3, "is_polar": false, "nearest_neighbours_Å": {"Si–Si": 2.39, "Pt–Si": 2.43, "Pt–Zn": 2.65}, "neighbours": {"Pt": "4 Si (2 at 2.43 and 2 at 2.48 Å), 2 Zn at 2.65 Å and 3 Pt (1 at 2.80 and 2 at 2.81 Å)", "Zn": "4 Pt at 2.65 Å and 6 Si (2 at 2.76, 2 at 3.20 and 2 at 3.30 Å)", "Si": "2 Si at 2.39 and 2.70 Å, 4 Pt (2 at 2.43 and 2 at 2.48 Å) and 3 Zn (1 at 2.76, 1 at 3.20 and 1 at 3.30 Å)"}, "lowest_mixture_of_other_formulas": [{"formula": "Pt4ZnSi3", "space_group": "Pm", "share_of_atoms": 0.4, "formation_energy_eV_per_atom": -0.703, "structure_is_by_analogy": true}, {"formula": "PtZnSi", "space_group": "Pnma", "share_of_atoms": 0.375, "formation_energy_eV_per_atom": -0.523, "structure_is_by_analogy": true}, {"formula": "Pt3ZnSi5", "space_group": "C2/c", "share_of_atoms": 0.225, "formation_energy_eV_per_atom": -0.505, "structure_is_from": "Alexandria"}], "energy_above_that_mixture_meV_per_atom": 51}, "notes_on_the_results": {"notes": ["No lower state came from starting with parallel spins.", "Its electrons could fill whole bands, but these overlap the next by at least 1.91 eV."]}, "run_times": {"relaxation_and_ground_state": ["The learned potential PET-MAD, first guess at the structure, which DFT may not use (5 atoms): 11 s on 4 vCPUs (Intel Xeon).", "Our DFT code, r²SCAN single point, 5 runs (5 atoms): from 8 s (378 k-points, light settings) to 15 s (1,080 k-points) on 4 vCPUs (AMD EPYC), summing to 52 s.", "Our DFT code, r²SCAN relaxation, 2 runs (5 atoms, 6 steps): 11 s (512 k-points) and 17 s (1,080 k-points) on 16 vCPUs (AMD EPYC).", "Our DFT code, r²SCAN single point with band energies (5 atoms, 576 k-points, bands at 725 k-points): 8 s on 16 vCPUs (AMD EPYC).", "Our DFT code, r²SCAN single point with density of states (5 atoms, 294 k-points, 2,352-point k-mesh for the density of states): 10 s on 16 vCPUs (AMD EPYC).", "Our DFT code, r²SCAN+SOC single point with density of states (5 atoms, 294 k-points, 2,352-point k-mesh for the density of states): 19 s on 16 vCPUs (AMD EPYC).", "Together these used 22 vCPU-minutes."]}}